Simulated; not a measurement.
{"formula": "CaRhAu", "space_group": "Imma", "property": "band gap", "method": {"name": "HSE06, without phonons or spin–orbit coupling", "program": "dft", "known_error": "In our tests HSE06 closed several narrow gaps, of up to 0.3 eV, and an optical one of 0.75 eV. A zero can also be false where the real crystal has a lower symmetry."}, "structure": {"cell": {"a": 5.415, "b": 5.561, "c": 7.647}, "sites": [["Ca", "4e", 0, 0.25, 0.6172], ["Rh", "4c", 0.25, 0.25, 0.25], ["Au", "4a", 0, 0, 0]], "relaxed_in": "r²SCAN", "starting_structure": "a calculated one, made by putting other elements into a structure from the Materials Project or the Crystallography Open Database and relaxing it with the learned potential PET-OMat"}, "values": {"band_gap_eV": 0.0, "band_gap_with_spin_orbit_eV": null}, "ground_state": {"method": "r²SCAN", "program": "dft", "energy_above_hull_meV_per_atom": 21, "band_gap_eV": 0.0, "band_gap_with_spin_orbit_eV": 0.0, "magnetic_order": "none"}, "notes_on_the_results": {"notes": ["HSE06 with spin–orbit coupling wasn't run, since so plain a metal would have no gap with it either."]}, "run_times": {"this_property": ["HSE06 single point with band energies (6 atoms, 5×5×5 k-mesh, bands at 9 k-points): 19 s on 16 vCPUs (AMD EPYC)."]}}